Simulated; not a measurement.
{"formula": "In2F3", "space_group": "P-1", "property": "elastic stiffness", "method": {"name": "r²SCAN, from the stresses under strains of about 1% with the atoms relaxed, at 0 K", "program": "dft", "known_error": "In our tests of r²SCAN on semiconductors and insulators without moments, the bulk modulus was typically 6% from the measured one (167 crystals), and the shear modulus 4%, mostly too high (57)."}, "notes": ["The constants are the independent ones, in Voigt's notation, with x along a and y in the plane of a and b.", "The first three moduli are a polycrystal's, as Hill's means of Reuss's and Voigt's bounds, and they give the sound speeds and the Debye temperature. The hydrostatic bulk modulus is a single crystal's, in the limit of zero pressure. The minimum conductivity is Cahill's estimate of what vibrations alone would carry in the same solid fully disordered, at high temperature, and isn't the crystal's.", "An elastically stable crystal can still have unstable vibrations."], "caution": "The crystal's structure or ground state is in some doubt; see the notes after the results.", "structure": {"cell": {"a": 4.383, "b": 5.895, "c": 7.758, "alpha": 103.74, "beta": 103.54, "gamma": 100.71}, "sites": [["In", "2i", 0.0661, 0.0866, 0.2376], ["In", "2i", 0.324, 0.4244, 0.8134], ["F", "2i", 0.1342, 0.4648, 0.2207], ["F", "2i", 0.2344, 0.252, 0.5333], ["F", "2i", 0.4051, 0.7699, 0.7502]], "relaxed_in": "r²SCAN", "starting_structure": "a calculated one from the Alexandria database"}, "values": {"bulk_modulus_GPa": 32.8, "shear_modulus_GPa": 13.4, "young_modulus_GPa": 35.5, "poisson_ratio": 0.32, "elastically_stable": true, "elastic_constants_GPa": {"C11": 69.1, "C12": 34.9, "C13": 15.6, "C22": 57.7, "C23": 24.5, "C33": 58.2, "C44": 12.2, "C55": 12.3, "C66": 15.6, "C14": 1.5, "C15": 0.3, "C16": 10.0, "C24": 6.8, "C25": 2.3, "C26": 9.7, "C34": -1.1, "C35": 5.3, "C36": 11.5, "C45": 4.5, "C46": 1.6, "C56": -0.3}, "density_g_per_cm3": 5.2, "hydrostatic_bulk_modulus_GPa": 28.5, "bulk_modulus_bounds_GPa": [28.5, 37.2], "shear_modulus_bounds_GPa": [11.5, 15.4], "universal_anisotropy_index": 2.0, "bulk_over_shear_modulus": 2.44, "young_moduli_along_x_y_z_GPa": [45.9, 31.2, 38.5], "linear_compressibilities_along_x_y_z_per_TPa": [9.98, 8.35, 16.9], "longitudinal_sound_speed_km_per_s": 3.12, "transverse_sound_speed_km_per_s": 1.61, "mean_sound_speed_km_per_s": 1.8, "debye_temperature_K": 203, "minimum_lattice_thermal_conductivity_W_per_m_K": 0.51}, "ground_state": {"method": "r²SCAN", "program": "dft", "energy_above_hull_meV_per_atom": 25, "magnetic_order": "none"}, "notes_on_the_results": {"notes": ["The remaining notes are on the crystal's structure and ground state.", "Another structure of this formula, one from Alexandria in space group C2/m, lies 24 meV per atom below the crystal.", "In r²SCAN, a gap as narrow as this crystal's is often half the real one, or less."]}, "run_times": {"this_property": ["r²SCAN relaxation in a fixed cell for the elastic constants, 13 runs (10 atoms, 350 k-points): from 18 s (1 step) to 78 s (7 steps) on 16 vCPUs, summing to 8.0 min.", "r²SCAN single point for the elastic constants (10 atoms, 350 k-points): 19 s on 16 vCPUs (Intel Xeon).", "Together these used 2.2 vCPU-hours."]}}